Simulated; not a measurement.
{"formula": "Cs3Bi2I6Cl3", "space_group": "P-3m1", "property": "relaxed structure and ground state", "method": {"name": "PBE", "program": "VASP 6.6.1", "in_general": "The crystal is relaxed with density functional theory in VASP, a plane-wave PAW code, using PBE, a GGA functional, with spin. DFT starts from a learned potential's guess (PET-MAD or PET-OMat) where that lies near the starting structure, and from the starting structure too where the guess goes far. A few collinear magnetic orders are tried wherever a moment survives, and the relaxation keeps the starting symmetry unless such an order lowers it. All this is at 0 K, for perfectly ordered crystals, without zero-point energy, spin–orbit coupling, a Hubbard U or long-range dispersion forces. VASP gives the energies, forces and stresses, and our own optimiser moves the atoms and the cell, with the stress corrected for the finite cutoff.", "caveats": ["Spin–orbit coupling, which is left out, may narrow this gap. In our tests on 266 insulators with bismuth, pooled over methods from PBE and r²SCAN to hybrids and G₀W₀, it took 0.45 eV off the gap in the median, and up to 1.7."]}, "structure": {"cell": {"a": 8.429, "c": 10.329}, "sites": [["Cs", "1a", 0, 0, 0], ["Cs", "2d", "1/3", "2/3", 0.3051], ["Bi", "2d", "1/3", "2/3", 0.8385], ["I", "6i", 0.1652, 0.8348, 0.6778], ["Cl", "3e", 0.5, 0, 0]], "relaxed_in": "PBE", "starting_structure": "a calculated one, made by putting other elements into a structure from the Materials Project or the Crystallography Open Database and relaxing it with the learned potential PET-OMat", "before_relaxation": {"space_group": "P-3m1", "cell": {"a": 8.418, "c": 10.367}, "sites": [["Cs", "1a", 0, 0, 0], ["Cs", "2d", "1/3", "2/3", 0.3162], ["Bi", "2d", "1/3", "2/3", 0.8423], ["I", "6i", 0.1659, 0.8341, 0.679], ["Cl", "3e", 0.5, 0, 0]]}}, "values": {"volume_Å3_per_atom": 45.39, "density_g_per_cm3": 4.4, "formation_energy_eV_per_atom": -1.15, "band_gap_eV": 2.1, "least_direct_gap_eV": 2.17, "magnetic_order": "none"}, "notes_on_the_results": {"notes": ["Relaxed Cs₃Bi₂I₆Cl₃: space group P-3m1, 14 atoms in the primitive cell, 45.39 Å³ per atom, 4.40 g/cm³", "Neighbours: Cs1 has 6 I at 4.11 Å and 6 Cl at 4.21 Å [CsI₆Cl₆ cuboctahedron]. Cs2 has 3 Cl at 3.98 Å and 9 I (6 at 4.22 and 3 at 4.57 Å) [CsCl₃I₉ cuboctahedron]. Bi has 3 Cl at 2.95 Å and 3 I at 2.96 Å. I has 1 Bi at 2.96 Å and 4 Cs (1 at 4.11, 2 at 4.22 and 1 at 4.57 Å). Cl has 2 Bi at 2.95 Å (180° apart) and 4 Cs (2 at 3.98 and 2 at 4.21 Å).", "Formation energy: −1.150 eV per atom, from bcc Cs (space group Im-3m), rhombohedral Bi (space group R-3m), solid I₂ (space group Cmce) and Cl₂ molecules.", "Magnetism: no moments survive from a start with parallel spins.", "Band gap (PBE): 2.10 eV, indirect, from A to Γ. The least direct gap is 2.17 eV, at Γ. Spin–orbit coupling, which is left out, may narrow this gap. In our tests on 266 insulators with bismuth, pooled over methods from PBE and r²SCAN to hybrids and G₀W₀, it took 0.45 eV off the gap in the median, and up to 1.7."]}, "run_times": {"this_calculation": ["The learned potential PET-MAD, first guess at the structure, which DFT may not use (14 atoms): 13 s on 4 vCPUs (Intel Xeon).", "VASP, PBE single point (14 atoms, 18 k-points, spin-polarised, light settings): 92 s on 16 vCPUs (Intel Xeon).", "The learned potential PET-OMat, finite-difference Hessian to precondition DFT's relaxation, 2 runs (14 atoms): 7 to 9 s each on 4 vCPUs.", "VASP, PBE relaxation, 2 runs (14 atoms): 2.1 min (36 k-points, 3 steps) and 4.6 min (18 k-points, 6 steps) on 16 vCPUs (Intel Xeon).", "VASP, PBE single point with band energies (14 atoms, 18 k-points, bands at 44 k-points): 2.4 min on 16 vCPUs (Intel Xeon).", "Together these used 2.9 vCPU-hours."]}}